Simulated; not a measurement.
{"formula": "K3Li2AlF9", "space_group": "P-3m1", "property": "orbital make-up of the electronic states", "method": {"name": "r²SCAN, with Löwdin's projections of the states", "program": "our DFT code", "known_error": "In our tests on 61 crystals, our DFT code and VASP agreed within 0.05 eV on a centre and 1 point on a share nine times in ten, but another choice of orbitals often changes a share by 10 to 60% of itself, and typically moves a centre by 0.1 eV, or by 0.3 for an early metal's d and 0.7 for a metal's p."}, "notes": ["Our DFT code projects the states on free atoms' orbitals, made orthogonal by Löwdin's method, and our own script averages over energy, so counts and shares are approximate.", "A shell's centre is the mean energy of the middle 80% of its filled states, over all its element's atoms, and its marks are the means around their 10% and 90% points. Its count includes its share of the bonds, so a formally empty shell has one too.", "What a shell has below the lowest energy that is counted, as in the 2s bands of N, O and F, is left out, so its count can be short.", "Energies are from the Fermi level, and states are counted down to −12 eV, or −17 for K 3p. A shell may have gaps between its marks, so its centre is a mean and needn't be a level. Weight in a distant band can pull a mark far out, and the centre too.", "Densities of states are of both spins, and are converged to about 5%, except beside narrow peaks and in dips. Those at the Fermi level are averaged over about 0.1 eV, so beside a steep edge they take in its tail.", "The empty d shell of K isn't projected on, though those of Ca, Sr and Ba are. So the other atoms' figures take in part of that weight, and can read up to about a fifth higher than they would beside one of those three.", "The rest of the states lies in shells that aren't named, such as most elements' outer s, or in no orbital, as between the atoms. Most metals' empty p shells aren't projected on, so their neighbours' counts and shares take in part of that weight.", "The remaining notes are on the crystal's structure and ground state.", "r²SCAN can give a metal moments that are too large, or that the real one lacks, and can choose the wrong order."], "caution": "The crystal's structure or ground state is in some doubt; see the notes after the results.", "structure": {"cell": {"a": 5.474, "c": 6.961}, "sites": [["K", "1a", 0, 0, 0], ["K", "2d", "1/3", "2/3", 0.3251], ["Li", "2d", "1/3", "2/3", 0.808], ["Al", "1b", 0, 0, 0.5], ["F", "3e", 0.5, 0, 0], ["F", "6i", 0.1562, 0.8438, 0.6506]], "relaxed_in": "r²SCAN", "starting_structure": "a calculated one from the Alexandria database"}, "values": {"filled_shells": {"K 3p": {"electrons_per_atom": 6.0, "centre_eV": -9.28, "lower_mark_eV": -9.4, "upper_mark_eV": -9.2}, "Al 3p": {"electrons_per_atom": 0.5, "centre_eV": -3.07, "lower_mark_eV": -5.7, "upper_mark_eV": -1.8}, "F 2p": {"electrons_per_atom": 5.7, "centre_eV": -1.59, "lower_mark_eV": -3.2, "upper_mark_eV": -0.6}}, "states_at_the_fermi_level_per_eV_per_atom": 0.19, "mean_states_per_eV_per_atom_in_ranges_from_the_fermi_level": {"−1.5 to 0 eV": 1.2, "−0.3 to 0 eV": 0.11, "0 to 0.3 eV": 0.22, "0 to 1.5 eV": 0.044}, "shares_at_the_fermi_level_percent": {"F 2p": 99, "the rest": 1}, "states_at_the_fermi_level_per_eV_per_atom_of_its_element": {"Al 3p": 0.0, "F 2p": 0.32}}, "ground_state": {"method": "r²SCAN", "program": "our DFT code", "energy_above_hull_meV_per_atom": 26, "magnetic_order": "ferromagnetic", "kind_of_order_is_decided_in_this_method": false}, "notes_on_the_results": {"notes": ["Within 1.5 eV of the Fermi level the density of states, per eV and atom and averaged over about 0.1 eV, is highest (1.90) at −0.90 eV. It stays above half of that from −1.63 to −0.33 eV, which reaches beyond those 1.5 eV. Within 1.5 eV of the Fermi level it is lowest (0.000) at the upper end of that range.", "The remaining notes are on the crystal's structure and ground state.", "The magnetic order is undecided, since the lowest states are too close to rank with confidence.", "The ground state's Fermi level lies about 0.2 eV below a gap of about 8.6 eV, with 1 hole between them for every 15 atoms. The crystal's carriers and moments are those of holes in its anions' p bands. A functional without exact exchange spreads such holes too far, and so can a hybrid on the same symmetric structure. A real crystal would probably trap them, on single anions or in bonds between two, and not be a magnetic metal."]}, "run_times": {"this_property": ["Our DFT code, r²SCAN single point with density of states (15 atoms, 320 k-points, 1,960-point k-mesh for the density of states, spin-polarised): 48 s on 16 vCPUs (Intel Xeon)."]}}